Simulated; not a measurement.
{"formula": "Cs2Rb2BeSb2", "space_group": "R-3m", "property": "band gap", "method": {"name": "HSE06, without phonons or spin–orbit coupling, but for the values that name the coupling", "program": "dft", "known_error": "In our tests on 150 semiconductors to which it gave 1 to 4 eV, HSE06 missed the measured gap by 0.3 eV on average, and was up to about 1 eV too narrow in ionic ones."}, "notes": ["The change that spin–orbit coupling makes to the gap is from HSE06 made self-consistent with it.", "In our tests on 16 gaps under 4 eV, HSE06 with the coupling was 0.2 eV narrower than measured on average, and it can be 1 eV narrower in an ionic crystal.", "Coordinates of k are in the reciprocal axes of the conventional cell."], "values": {"band_gap_eV": 1.81, "gap_type": "indirect", "valence_top_at": "zone-boundary point k = (0.5, 0, 0.5)", "conduction_bottom_at": "Γ", "least_direct_gap_eV": 1.93, "least_direct_gap_at": "Γ", "band_gap_with_spin_orbit_eV": 1.76, "gap_type_with_spin_orbit": "direct, or nearly so", "least_direct_gap_with_spin_orbit_eV": 1.76}, "structure": {"cell": {"a": 6.311, "c": 28.237}, "sites": [["Cs", "6c", 0, 0, 0.3653], ["Rb", "6c", 0, 0, 0.2087], ["Be", "3a", 0, 0, 0], ["Sb", "6c", 0, 0, 0.0804]], "relaxed_in": "r²SCAN+rVV10", "starting_structure": "a calculated one from the Open Quantum Materials Database"}, "ground_state": {"method": "r²SCAN+rVV10", "program": "dft", "energy_above_hull_meV_per_atom": 6, "band_gap_eV": 1.52, "band_gap_with_spin_orbit_eV": 1.49, "magnetic_order": "none"}, "run_times": {"this_property": ["HSE06 single point with band energies, 2 runs (7 atoms, bands at 1 k-point): 10 s (16 k-points) and 14 s (32 k-points) on 16 vCPUs (Intel Xeon).", "HSE06+SOC single point with band energies (7 atoms, 16 k-points, bands at 1 k-point): 82 s on 16 vCPUs (Intel Xeon).", "Together these used 28 vCPU-minutes."]}}